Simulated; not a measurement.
{"formula": "CsB5O6(OH)4·2H2O", "space_group": "C2/c", "property": "effective masses", "method": {"name": "r²SCAN+rVV10 without spin–orbit coupling or phonons, as the bare bands' conductivity masses, averaged over each edge's carriers at 300 K", "program": "The DFT code and BoltzTraP2 26.3.1", "known_error": "We have no test on bands as narrow as its holes', whose masses depend strongly on the functional, and whose real carriers often hop as small polarons, while in our tests the electrons' masses of 12 semiconductors were 8% off HSE06's."}, "notes": ["A carrier's mass is the harmonic mean over directions.", "The distance to the next band is the least at one k-point, among the states within 0.1 eV of the edge.", "A density-of-states mass gives the effective density of states at 300 K, and can lie under the conductivity mass where a band isn't parabolic.", "The remaining notes are on the crystal's structure and ground state.", "The gap in r²SCAN+rVV10 is typically 20 to 30% too narrow, by our tests."], "values": {"electron_mass_mₑ": 0.57, "electron_masses_by_direction_mₑ": {"along b": 0.54, "along a": 0.55, "normal to the ab plane": 0.63}, "electron_mass_within_layers_mₑ": 0.58, "electron_density_of_states_mass_mₑ": 0.56, "effective_density_of_conduction_states_at_300_K_per_cm3": 1.1e+19, "conduction_bottom_at": "Γ", "distance_to_the_next_conduction_band_eV": 0.78, "hole_mass_mₑ": 16, "hole_masses_by_direction_mₑ": {"at 2° from c": 12, "along b": 17, "at 2° from the normal to the bc plane": 21}, "hole_mass_within_layers_mₑ": 15, "hole_density_of_states_mass_mₑ": 8.7, "effective_density_of_valence_states_at_300_K_per_cm3": 6.4e+20, "valence_top_at": "Γ", "distance_to_the_next_valence_band_eV": 0.0}, "structure": {"cell": {"a": 7.88, "b": 11.995, "c": 11.721, "beta": 93.92}, "sites": [["Cs", "4e", 0, 0.2203, 0.25], ["H", "8f", 0.1995, 0.0766, 0.5194], ["H", "8f", 0.1845, 0.516, 0.2477], ["H", "8f", 0.2235, 0.4426, 0.0686], ["H", "8f", 0.2044, 0.0946, 0.7438], ["B", "4e", 0, 0.7193, 0.25], ["B", "8f", 0.0697, 0.2138, 0.5569], ["B", "8f", 0.1282, 0.3633, 0.9309], ["O", "8f", 0.0362, 0.2932, 0.9963], ["O", "8f", 0.0904, 0.2083, 0.6731], ["O", "8f", 0.1227, 0.3535, 0.815], ["O", "8f", 0.1459, 0.1435, 0.4858], ["O", "8f", 0.2285, 0.4427, 0.9839], ["O", "8f", 0.2137, 0.4481, 0.2074]], "relaxed_in": "r²SCAN+rVV10", "starting_structure": "a measured one from the Crystallography Open Database"}, "ground_state": {"method": "r²SCAN+rVV10", "program": "dft", "energy_above_hull_meV_per_atom": 2, "magnetic_order": "none"}, "notes_on_the_results": {"notes": ["The remaining notes are on the crystal's structure and ground state.", "Its volume ends 6% smaller than in the measured structure from which it began. The calculation leaves out thermal and zero-point expansion."]}, "run_times": {"this_property": ["r²SCAN+rVV10 single point with band energies, 6 runs (52 atoms, 18 k-points): from 15 s (bands at 19 k-points) to 55 s (bands at 197 k-points) on 16 vCPUs (AMD EPYC), summing to 3.3 min.", "BoltzTraP2, band interpolation and Boltzmann transport (52 atoms, 10 bands, 337 irreducible k-points): 10 s on 4 vCPUs (Intel Xeon).", "Together these used 54 vCPU-minutes."]}}